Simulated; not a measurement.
{"material": "amorphous SiO₂/largely crystalline HfO₂ with an oxide layer of 75% Sr and 25% Ge", "family": "dipole layers between amorphous silica and largely crystalline hafnia", "design": {"dopant": "Ge", "codopant": "Sr", "share": 75}, "added_cations_1e14_per_cm2": {"Ge": 1.81, "Sr": 5.44}, "method": "Learned potentials made this structure. NEP89 quenched the two films, and PET-MAD relaxed them, and then, with every mass set to 25 u, melted the middle of the stack at 5000 K, held it at 3200 K for 4.5 ps, cooled it to 1400 K in 9 ps and then to 100 K, and relaxed it. r²SCAN at 500 eV (PAW, Γ point, dipole correction) then relaxed it for up to 12 steps, towards 0.12 eV/Å. Atoms tagged 0 stayed where the potentials put them, and those tagged 2 moved as one body. The undoped stacks' and crystalline oxides' values were calculated beforehand in the DFT code, with the same PAW files. A threshold shift is the vacuum step of a blank, which is the same stack with a layer of HfO₂, less this stack's.", "check_against_measurements": "This method missed its check: for six elements, differences between mean shifts were 0.32 V off, where 0.25 was allowed and predicting no change gives 0.44. That supports a large change's direction, and not its size. The other quantities are unchecked. No measured shift was compared for Ge. Measured with Sr alone, in other stacks: the most negative of five caps of unknown dose (Kirsch et al., Applied Physics Letters, 2008), whose shifts were 0.25 to 0.6 V in size (Sivasubramani et al., VLSI Symposium 2007).", "limits": "There is no silicon channel, gate metal or fixed charge, and the layer was put at the interface by hand. The potentials have no explicit long-range electrostatics. PET-MAD's energies favour large dipoles more than r²SCAN's do, so it probably exaggerates differences between layers. The slab's free faces can set its gap. The melt's height is fixed by an assumed volume for each oxide, which the added thickness mostly repeats.", "note": "This is one small glass. Its step scatters from glass to glass by 0.6 to 1.2 V, depending on the layer, so only the mean of many is a prediction. A state's shares are as the DFT code divides it among the atoms, and another division would give other shares.", "zero_of_the_shifts": "The blank only adds HfO₂ to HfO₂, which should shift nothing, yet its vacuum step lies 0.26 ± 0.05 V from that of the stack with no layer, for an unknown cause. So the zero of these shifts is unsure by about that much, and those from the blank were mostly more negative than the measured ones.", "threshold_shift_of_all_cells_V": {"mean": -0.923, "standard_error": 0.083, "cells": 128, "mean_from_the_stack_with_no_layer": -0.659}, "r2SCAN": {"vacuum_step_hafnia_less_silica_eV": -0.391, "slab_gap_eV": 4.092, "highest_filled_state_shares": {"Si": 0.0, "O": 0.95, "Hf": 0.05, "Sr": 0.0, "Ge": 0.0}, "lowest_empty_state_shares": {"Si": 0.21, "O": 0.66, "Hf": 0.04, "Sr": 0.08, "Ge": 0.02}, "threshold_shift_V": -1.002, "largest_force_left_eV_per_angstrom": 0.114, "dopants": {"Ge": {"effective_coordination_number": 3.95, "oxygen_bond_angstrom": 1.747, "share_of_its_oxygens_on_Si": 0.0, "share_of_its_oxygens_on_Hf": 0.88}, "Sr": {"effective_coordination_number": 5.0, "oxygen_bond_angstrom": 2.5, "share_of_its_oxygens_on_Si": 0.27, "share_of_its_oxygens_on_Hf": 0.73}}, "Si_O_Si_bridges": 45, "oxygens_on_one_Si": 6, "O_O_bonds": 0}, "structure_from_the_learned_potentials": {"cell_angstrom": [10.5, 10.5, 29.0], "elements": "Si O O O O O O O O O Si Si O Si O O O O O Si O O Si Si Si O O Si O O O O O Si Si Si Si O O O Si O Si O O Si O Si O O O O O O O Si Si O O Si O Si Si O O Si O O O O O Si Hf Hf O Hf Hf O O O Hf O Hf O O O O O O O O O O O Hf Hf O O O O O O O O O O O Hf O O O Hf O Hf Hf O Hf O O Hf O Hf Hf O O Hf O O Hf O O Hf Hf O Hf O O O Hf O Hf O O Hf Sr O Ge Sr Sr O O O O O O O O Sr Sr O Sr Ge", "tags": "010010000000111110100001100110100011110101010110101010110010011000011110111212122212222222211122112221121221121212111212122211122111212111121221111111111111111111", "positions_angstrom": [[1.001, 0.464, 6.203], [1.177, 9.445, 9.93], [0.733, 9.462, 5.576], [10.414, 1.648, 5.861], [2.628, 8.969, 12.133], [9.079, 9.995, 8.54], [3.467, 5.588, 7.415], [7.79, 6.24, 5.215], [2.524, 7.428, 5.59], [0.857, 7.606, 7.528], [3.625, 1.691, 6.666], [9.263, 5.832, 5.797], [6.798, 1.097, 12.231], [5.672, 0.03, 12.882], [5.114, 3.159, 14.309], [6.752, 3.801, 11.748], [6.988, 6.539, 11.622], [1.061, 4.887, 7.764], [2.126, 0.936, 11.272], [0.24, 6.236, 8.158], [2.949, 3.075, 7.153], [9.174, 3.035, 7.894], [0.988, 7.881, 5.925], [7.704, 5.079, 11.216], [2.228, 3.977, 11.166], [4.939, 6.402, 5.266], [7.831, 2.153, 5.837], [0.601, 1.512, 11.389], [0.049, 6.317, 9.742], [4.55, 7.909, 7.347], [5.252, 1.868, 10.226], [6.599, 3.22, 7.894], [0.977, 0.293, 7.809], [2.572, 4.368, 8.027], [6.6, 2.272, 11.08], [0.101, 10.39, 9.083], [0.033, 6.086, 11.362], [7.651, 8.946, 10.372], [10.41, 6.859, 5.205], [5.884, 10.118, 14.399], [3.802, 6.824, 6.382], [7.85, 2.273, 10.055], [9.294, 2.764, 6.271], [7.789, 4.837, 9.6], [5.089, 1.95, 5.999], [6.513, 7.995, 10.996], [2.782, 4.132, 9.629], [7.906, 3.385, 8.872], [0.9, 3.106, 11.355], [3.947, 0.714, 7.9], [4.327, 1.024, 12.902], [9.305, 6.053, 7.422], [10.335, 1.176, 10.004], [6.349, 5.993, 7.377], [1.607, 5.444, 11.622], [3.899, 2.588, 13.385], [7.565, 9.588, 8.871], [6.233, 4.165, 5.44], [5.722, 9.035, 12.022], [6.339, 5.727, 5.77], [6.504, 0.295, 8.645], [4.918, 0.594, 9.203], [2.51, 9.917, 10.843], [2.498, 0.951, 5.755], [7.126, 8.416, 7.852], [6.422, 2.822, 6.307], [9.533, 4.225, 5.545], [9.248, 5.064, 11.715], [5.583, 7.43, 9.73], [3.542, 3.594, 12.073], [4.001, 10.037, 10.077], [5.906, 7.376, 8.082], [6.992, 9.996, 16.215], [5.582, 2.806, 19.746], [10.39, 2.732, 15.867], [8.792, 7.083, 23.366], [5.202, 8.548, 19.606], [1.789, 8.338, 21.782], [1.8, 1.996, 17.993], [1.792, 0.363, 21.977], [3.541, 9.75, 22.266], [5.291, 8.338, 21.784], [1.81, 1.918, 15.892], [0.044, 5.934, 23.79], [3.541, 3.127, 23.737], [8.792, 5.611, 21.98], [0.041, 8.373, 23.739], [5.29, 3.087, 21.781], [7.037, 3.126, 23.736], [7.041, 8.376, 23.741], [3.543, 0.686, 23.79], [6.01, 5.432, 16.228], [2.104, 9.605, 18.01], [0.135, 4.029, 20.044], [3.542, 4.498, 22.266], [0.041, 9.748, 22.268], [8.654, 9.945, 15.177], [1.307, 7.911, 15.512], [0.042, 3.125, 23.735], [7.04, 0.686, 23.795], [1.792, 3.088, 21.781], [6.92, 9.481, 20.213], [1.215, 0.254, 15.199], [3.542, 5.936, 23.793], [0.625, 7.378, 18.303], [8.79, 8.338, 21.784], [5.293, 0.362, 21.976], [8.614, 10.436, 19.56], [10.278, 0.975, 12.621], [5.29, 5.612, 21.977], [3.719, 4.418, 20.108], [7.041, 9.748, 22.27], [3.74, 1.911, 19.672], [1.793, 7.083, 23.364], [3.481, 0.494, 18.261], [10.218, 5.581, 16.189], [1.442, 6.459, 16.789], [8.79, 0.362, 21.981], [4.43, 7.208, 14.202], [5.292, 1.833, 23.364], [5.166, 9.851, 18.04], [8.791, 1.834, 23.366], [5.291, 7.083, 23.366], [7.04, 5.937, 23.79], [3.364, 7.196, 19.438], [1.751, 8.471, 19.623], [8.242, 9.48, 17.864], [0.042, 0.686, 23.791], [1.792, 1.835, 23.364], [7.03, 4.243, 20.156], [10.468, 9.584, 20.084], [2.008, 3.357, 19.436], [7.04, 4.499, 22.265], [9.621, 1.522, 18.938], [0.042, 4.499, 22.265], [3.5, 9.663, 20.153], [7.199, 1.65, 19.676], [5.845, 6.788, 18.882], [8.797, 3.177, 19.607], [1.794, 5.613, 21.974], [6.136, 3.354, 16.01], [3.537, 8.377, 23.736], [8.79, 3.087, 21.782], [4.234, 5.602, 18.485], [7.92, 6.682, 17.754], [6.321, 8.04, 16.233], [9.368, 4.064, 16.282], [3.641, 6.864, 12.098], [3.295, 9.424, 15.001], [10.382, 7.368, 12.213], [7.978, 3.848, 15.218], [8.556, 4.182, 17.846], [3.62, 1.037, 16.347], [6.872, 1.524, 16.286], [2.547, 2.696, 14.232], [5.24, 3.647, 17.915], [2.272, 4.792, 17.982], [10.486, 9.603, 16.892], [8.708, 1.681, 14.209], [3.656, 6.658, 16.746], [0.095, 9.183, 13.524], [5.152, 6.846, 15.704]]}, "structure_after_r2SCAN": {"cell_angstrom": [10.5, 10.5, 29.0], "elements": "Si O O O O O O O O O Si Si O Si O O O O O Si O O Si Si Si O O Si O O O O O Si Si Si Si O O O Si O Si O O Si O Si O O O O O O O Si Si O O Si O Si Si O O Si O O O O O Si Hf Hf O Hf Hf O O O Hf O Hf O O O O O O O O O O O Hf Hf O O O O O O O O O O O Hf O O O Hf O Hf Hf O Hf O O Hf O Hf Hf O O Hf O O Hf O O Hf Hf O Hf O O O Hf O Hf O O Hf Sr O Ge Sr Sr O O O O O O O O Sr Sr O Sr Ge", "tags": "010010000000111110100001100110100011110101010110101010110010011000011110111212122212222222211122112221121221121212111212122211122111212111121221111111111111111111", "positions_angstrom": [[1.001, 0.464, 6.203], [1.171, 9.423, 9.906], [0.733, 9.462, 5.576], [10.414, 1.648, 5.861], [2.619, 8.944, 12.09], [9.079, 9.995, 8.54], [3.467, 5.588, 7.415], [7.79, 6.24, 5.215], [2.524, 7.428, 5.59], [0.857, 7.606, 7.528], [3.625, 1.691, 6.666], [9.263, 5.832, 5.797], [6.767, 1.049, 12.178], [5.621, -0.01, 12.819], [5.081, 3.049, 14.22], [6.74, 3.78, 11.731], [7.016, 6.519, 11.607], [1.061, 4.887, 7.764], [2.121, 0.921, 11.209], [0.24, 6.236, 8.158], [2.949, 3.075, 7.153], [9.174, 3.035, 7.894], [0.988, 7.881, 5.925], [7.703, 5.048, 11.215], [2.213, 3.95, 11.146], [4.939, 6.402, 5.266], [7.831, 2.153, 5.837], [0.597, 1.492, 11.358], [0.042, 6.291, 9.733], [4.55, 7.909, 7.347], [5.24, 1.878, 10.194], [6.599, 3.22, 7.894], [0.977, 0.293, 7.809], [2.572, 4.368, 8.027], [6.587, 2.258, 11.062], [0.097, 10.375, 9.077], [0.018, 6.032, 11.35], [7.657, 8.921, 10.358], [10.41, 6.859, 5.205], [5.819, 10.062, 14.324], [3.802, 6.824, 6.382], [7.844, 2.264, 10.044], [9.294, 2.764, 6.271], [7.783, 4.834, 9.592], [5.089, 1.95, 5.999], [6.527, 7.964, 10.983], [2.791, 4.136, 9.617], [7.906, 3.385, 8.872], [0.885, 3.084, 11.296], [3.947, 0.714, 7.9], [4.283, 0.966, 12.797], [9.305, 6.053, 7.422], [10.322, 1.165, 9.977], [6.349, 5.993, 7.377], [1.588, 5.412, 11.609], [3.855, 2.509, 13.314], [7.565, 9.588, 8.871], [6.233, 4.165, 5.44], [5.695, 8.995, 11.965], [6.339, 5.727, 5.77], [6.504, 0.295, 8.645], [4.917, 0.591, 9.2], [2.506, 9.899, 10.814], [2.498, 0.951, 5.755], [7.126, 8.416, 7.852], [6.422, 2.822, 6.307], [9.533, 4.225, 5.545], [9.25, 4.994, 11.697], [5.594, 7.395, 9.719], [3.528, 3.551, 12.028], [4.0, 10.016, 10.048], [5.906, 7.376, 8.082], [6.936, 9.874, 16.129], [5.53, 2.653, 19.604], [10.362, 2.63, 15.732], [8.726, 6.903, 23.215], [5.14, 8.387, 19.468], [1.722, 8.158, 21.631], [1.722, 1.808, 17.881], [1.725, 0.183, 21.826], [3.475, 9.57, 22.115], [5.224, 8.158, 21.633], [1.764, 1.788, 15.793], [-0.022, 5.754, 23.639], [3.475, 2.947, 23.586], [8.725, 5.431, 21.829], [-0.025, 8.193, 23.588], [5.223, 2.907, 21.63], [6.971, 2.946, 23.585], [6.974, 8.196, 23.59], [3.476, 0.507, 23.639], [5.999, 5.313, 16.082], [2.062, 9.431, 17.853], [0.069, 3.849, 19.893], [3.475, 4.318, 22.114], [-0.025, 9.568, 22.117], [8.594, 9.823, 15.08], [1.26, 7.783, 15.392], [-0.024, 2.945, 23.584], [6.974, 0.506, 23.644], [1.725, 2.908, 21.63], [6.85, 9.309, 20.061], [1.16, 0.131, 15.12], [3.476, 5.756, 23.642], [0.56, 7.221, 18.166], [8.724, 8.158, 21.633], [5.227, 0.182, 21.825], [8.548, 10.279, 19.442], [10.282, 0.928, 12.578], [5.224, 5.432, 21.826], [3.65, 4.267, 19.952], [6.974, 9.568, 22.119], [3.689, 1.767, 19.524], [1.726, 6.903, 23.213], [3.423, 0.332, 18.135], [10.157, 5.466, 16.037], [1.38, 6.315, 16.65], [8.724, 0.182, 21.83], [4.404, 7.077, 14.05], [5.226, 1.653, 23.213], [5.114, 9.701, 17.895], [8.725, 1.654, 23.214], [5.224, 6.903, 23.215], [6.973, 5.757, 23.639], [3.287, 7.038, 19.278], [1.687, 8.311, 19.477], [8.181, 9.311, 17.742], [-0.024, 0.506, 23.64], [1.726, 1.655, 23.213], [6.968, 4.08, 19.997], [10.413, 9.432, 19.93], [1.946, 3.196, 19.29], [6.973, 4.319, 22.114], [9.518, 1.356, 18.735], [-0.024, 4.319, 22.114], [3.433, 9.503, 20.0], [7.127, 1.479, 19.555], [5.771, 6.645, 18.718], [8.733, 3.011, 19.453], [1.728, 5.433, 21.823], [6.108, 3.237, 15.916], [3.471, 8.197, 23.585], [8.724, 2.908, 21.631], [4.161, 5.45, 18.343], [7.854, 6.556, 17.598], [6.245, 7.928, 16.076], [9.323, 3.944, 16.145], [3.633, 6.839, 11.951], [3.243, 9.275, 14.932], [10.335, 7.326, 12.166], [7.935, 3.718, 15.081], [8.5, 4.037, 17.703], [3.579, 0.916, 16.226], [6.844, 1.407, 16.22], [2.486, 2.588, 14.125], [5.188, 3.518, 17.774], [2.204, 4.617, 17.812], [10.423, 9.476, 16.816], [8.655, 1.558, 14.145], [3.603, 6.482, 16.576], [0.036, 9.122, 13.484], [5.107, 6.703, 15.561]]}, "run_times": ["melt and quench of 2 cells with the learned potential PET-MAD, 64 runs (162 atoms): 2,434 to 6,188 s each on 4 vCPUs (AMD EPYC, Intel Xeon).", "r²SCAN relaxation, 128 runs (162 atoms): 106 to 1,242 s each on 16 vCPUs (AMD EPYC, Intel Xeon).", "HSE06 single point, 4 runs (162 atoms): 413 to 866 s each on 16 vCPUs (AMD EPYC, Intel Xeon)."]}